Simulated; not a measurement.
{"formula": "FeRuSb6", "space_group": "C2/m", "property": "Mössbauer parameters", "of": {"nucleus": "121Sb"}, "method": {"name": "r²SCAN+rVV10", "program": "dft", "known_error": "In our tests its isomer shifts missed 16 measured ones by 0.5 mm/s on average, and its quadrupole couplings missed 83 measured ones of various elements, three of them Sb's, by 10% in the median."}, "notes": ["The parameters are for atoms at rest. Velocities are for the γ ray of 37.13 keV. The coupling is eQVzz, for the ground level's tabulated quadrupole moment Q of −543 mb (Stone, IAEA, INDC(NDS)-0833, 2021). A site's number counts its element's sites in the structure's order.", "The hyperfine field rests on the calculated magnetic order, leaves out its orbital and dipolar parts, and isn't given as a value. At Sb in Pd₂MnSb it was 15% too large (Phys. Rev. C 13, OSTI 7362589).", "The isomer shift is against InSb, from the density at the nucleus by a straight line that is fitted to the measured shifts of 16 sites. In our tests that line put InSb itself at +0.47 mm/s, and not at zero. How well it ranks similar crystals hasn't been tested.", "Spin–orbit coupling is left out, which can move the gradients at and beside Sb. In our tests it moved some heavy elements' by next to nothing, and Bi's in Bi₂Se₃ by over half.", "The gradients are those of the magnetic state, whose order, uneven filling of the orbitals or slight distortion can give a site a gradient or an asymmetry that the structure's symmetry forbids.", "The remaining notes are on the crystal's structure and ground state.", "r²SCAN puts the magnetic metals Cr, Fe and Co too low in energy beside many of their compounds, so one that has been made can seem unstable, most of all where that element is among its competing phases.", "r²SCAN+rVV10 can give a metal moments that are too large, or that the real one lacks, and can choose the wrong order."], "caution": "The crystal's structure or ground state is in some doubt; see the notes after the results.", "structure": {"cell": {"a": 13.129, "b": 9.268, "c": 9.286, "beta": 135.12}, "sites": [["Fe", "4e", 0.25, 0.25, 0], ["Ru", "4f", 0.25, 0.25, 0.5], ["Sb", "4i", 0.1661, 0, 0.3203], ["Sb", "4i", 0.1588, 0, 0.0036], ["Sb", "8j", -0.0004, 0.3448, 0.8382], ["Sb", "8j", 0.1558, 0.1612, 0.6546]], "relaxed_in": "r²SCAN+rVV10", "starting_structure": "a calculated one from the Alexandria database"}, "values": {"sites": {"Sb1": {"isomer_shift_mm_per_s": -0.53, "quadrupole_coupling_mm_per_s": 13.06, "Vzz_1e21_V_per_m2": -29.8, "asymmetry": 0.65, "Vzz_axis": "along b", "contact_hyperfine_field_T": null}, "Sb2": {"isomer_shift_mm_per_s": -0.68, "quadrupole_coupling_mm_per_s": 3.46, "Vzz_1e21_V_per_m2": -7.88, "asymmetry": 0.57, "Vzz_axis": "along b", "contact_hyperfine_field_T": null}, "Sb3": {"isomer_shift_mm_per_s": -0.62, "quadrupole_coupling_mm_per_s": 8.96, "Vzz_1e21_V_per_m2": -20.4, "asymmetry": 0.55, "Vzz_axis": "at 15° to its shortest bond (to Ru)", "contact_hyperfine_field_T": null}, "Sb4": {"isomer_shift_mm_per_s": -0.61, "quadrupole_coupling_mm_per_s": 9.09, "Vzz_1e21_V_per_m2": -20.7, "asymmetry": 0.5, "Vzz_axis": "at 15° to its shortest bond (to Ru)", "contact_hyperfine_field_T": null}}, "mean_isomer_shift_mm_per_s": -0.61}, "ground_state": {"method": "r²SCAN+rVV10", "program": "dft", "energy_above_hull_meV_per_atom": 38, "magnetic_order": "antiferromagnetic"}, "notes_on_the_results": {"notes": ["At Sb1 the calculation gives a contact hyperfine field of zero.", "At Sb2 the calculation gives a contact hyperfine field of zero.", "At Sb3 the calculation gives a contact hyperfine field of size 2.0 T.", "At Sb4 the calculation gives a contact hyperfine field of size 0.3 T.", "By Löwdin's projections, Sb1's valence shell holds 1.66 s and 3.18 p electrons, of which the p orbital along the axis of Vzz holds 1.21 electrons, and the two across it 0.99 each on average; Sb3's valence shell holds 1.69 s and 3.30 p electrons, of which the p orbital along the axis of Vzz holds 1.21 electrons, and the two across it 1.04 each on average; Sb4's valence shell holds 1.70 s and 3.30 p electrons, of which the p orbital along the axis of Vzz holds 1.21 electrons, and the two across it 1.04 each on average. These counts move charge from anions to cations, so they compare only between sites with like neighbours, and to about 0.03 electron. In our tests such counts followed large changes of a gradient, but not always those of about 10%. In a few test crystals an s electron was worth about −19 mm/s of shift, and a p electron +1.", "The remaining notes are on the crystal's structure and ground state.", "The ground state's bands, in r²SCAN+rVV10, touch or overlap only slightly, and that functional can close a real gap."]}, "run_times": {"this_property": ["r²SCAN+rVV10 single point with electric field gradients, 2 runs (32 atoms, spin-polarised): 3.1 min (90 k-points) and 3.8 min (128 k-points) on 16 vCPUs (AMD EPYC).", "r²SCAN+rVV10 single point (32 atoms, 108 k-points, spin-polarised): 3.6 min on 16 vCPUs (AMD EPYC).", "Together these used 2.8 vCPU-hours."]}}